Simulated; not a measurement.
{"formula": "CeFeGe3", "space_group": "I4mm", "property": "optical response and colour of a metal", "method": {"name": "r²SCAN", "program": "dft", "known_error": "In our tests on 21 metals, its reflectance near 633 nm missed the measured one by 4 percentage points in the median, but by 19 to 28 in copper, TiN and AuAl₂, and in an earlier test by 38 in VN."}, "notes": ["The spectrum is that of independent particles, without local fields or spin–orbit coupling. The free electrons' damping isn't calculated, but taken as 0.1 eV. The transitions between bands are smeared by 0.1 eV, and their lifetimes, which would smooth peaks and dips, are left out.", "A reflectance is a flat surface's at normal incidence, and the colour is that of its mirror reflection in daylight. They and ε are means over polarisations. The film is free-standing and has that mean ε, and the sunlight is AM1.5G. The sphere is far smaller than the wavelength, and a value for a range is a mean over photon energy.", "These are the figures of the magnetic order that is given, and can change much with that order. The plasma energy and colour can be far off if the moments are false. Correlation, which makes the electrons of a narrow f band heavier, is left out, so the real plasma energies are probably lower. r²SCAN misplaces the f levels of Ce, so the transitions from or to them are unreliable.", "The lowest plasmon is taken as the first energy at which ε₁ rises through zero with an ε₂ under 2, or under 5 if that zero is sharp. The strongest peak of energy loss can lie far higher. Over 8 eV ε₁ often grazes zero, so the plasmon can be many eV wide, and another zero could have counted. Its energy hasn't been tested against measurement.", "The remaining notes are on the crystal's structure and ground state.", "r²SCAN leaves the 4f electron of trivalent Ce at the Fermi level, which can make an insulator a metal. A partly filled 4f shell has several states in r²SCAN, and a calculation can end in one that is up to 0.1 eV per atom above the lowest. r²SCAN puts the magnetic metals Cr, Fe and Co too low in energy beside many of their compounds, so one that has been made can seem unstable, most of all where that element is among its competing phases.", "r²SCAN can give a metal moments that are too large, or that the real one lacks, and can choose the wrong order."], "structure": {"cell": {"a": 4.32, "c": 9.945}, "sites": [["Ce", "2a", 0, 0, 0], ["Fe", "2a", 0, 0, 0.3273], ["Ge", "2a", 0, 0, 0.5559], ["Ge", "4b", 0, 0.5, 0.2372]], "relaxed_in": "r²SCAN", "starting_structure": "a calculated one from the Materials Project"}, "values": {"unscreened_plasma_energy_of_free_electrons_eV": 2.87, "least_unscreened_plasma_energy_over_polarisations_eV": 2.76, "polarisation_of_plasmon_and_onset": "along c", "lowest_plasmon_eV": 16.06, "interband_onset_eV": null, "reflectance_percent": {"450 nm": 50, "550 nm": 53, "633 nm": 50, "650 nm": 50}, "permittivity_at_633_nm": {"ε1": 8.2, "ε2": 21}, "interband_ε2": {"0.5 eV": 45, "0.75 eV": 38, "1 eV": 29, "1.25 eV": 36, "1.5 eV": 27, "2 eV": 21, "3 eV": 17, "5 eV": 13}, "colour_CIELAB": {"L*": 77, "a*": -3, "b*": 2, "C*": 4}, "sunlight_absorbed_by_an_opaque_piece_percent": 46, "daylight_through_a_10_nm_film_percent": 19, "width_of_hyperbolic_range_eV": 0.0, "absorption_of_a_small_sphere_in_water_um2_per_um3": {"400 to 700 nm": 12, "700 to 1350 nm": 4.4}, "mean_interband_ε2_from_800_to_2500_nm": 34}, "ground_state": {"method": "r²SCAN", "program": "dft", "energy_above_hull_meV_per_atom": 18, "magnetic_order": "ferrimagnetic"}, "notes_on_the_results": {"notes": ["The free electrons' plasma energy is 2.87 eV (2.8 across c and 3.1 along c). The plasmon is given for light polarised along c, where the crystal conducts best. That polarisation's ε₁ first rises through zero at 0.45 eV, but with an ε₂ of 45 that is too damped to count as a plasmon. The lowest zero that is sharp, or has little loss, is the plasmon at 16.06 eV.", "Up to 8 eV, the mean ε₂ of the transitions between bands has local peaks of 45 at 0.5 eV and 36 at 1.2 eV. For light polarised along c, the ε₂ of the transitions between bands is already over 1 at 0.3 eV, the lowest energy that is looked at, so no onset is given. A clear window, in which it stays under 1 just above the plasmon, is looked for only where the plasmon lies under 5 eV.", "The absorption of a small sphere of it in water has no strong, clear peak between 0.5 and 5 eV, but rises to 41 μm² per μm³ by 5 eV. The sphere's plasmon needs ε₁ near −3.5 and a small ε₂.", "From 3.45 eV to 3.85 eV, ε₁ is negative for one polarisation and positive for another, and that is the widest of several such stretches. But to count as hyperbolic it has to be larger in size than ε₂ in both, and no such range is 0.05 eV wide. Within that stretch it comes nearest at 3.72 eV, where ε is 1.6 + 18i across c and −1.3 + 15i along c."]}, "run_times": {"this_property": ["r²SCAN single point with independent-particle optics (5 atoms, 972 k-points, 45 empty bands, spin-polarised): 29 min on 4 vCPUs (AMD EPYC)."]}}